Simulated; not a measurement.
{"formula": "Li2(N2H4)(BH4)2", "space_group": "P2_12_12_1", "property": "one free layer's structure and bands, and the energy to peel it off the crystal", "method": {"name": "r²SCAN+rVV10, with HSE06 for the gap that is marked so", "program": "dft", "known_error": "In our tests its exfoliation energies lay within the wide scatter of measurements for three crystals and 35% under the one measurement for a fourth, the gaps of 11 monolayers were on average a fifth narrower than tunnelling spectra give on a substrate (which itself narrows them), and the ionisation energies of three dichalcogenides were within 0.15 eV of the usual values on a substrate, so that with the narrow gaps their affinities came out 0.4 to 0.6 eV too large, while wide-gap BN's ionisation energy was 1.5 eV too small. Those tests were all without HSE06."}, "notes": ["The layers touch through hydrogen atoms and may be held by hydrogen bonds, which hold none of the crystals in our tests.", "The layer's values leave out spin–orbit coupling.", "The shortest contact between the crystal's layers is H–H.", "The layer was relaxed with about 14 Å of vacuum between its images, keeping its symmetry, and wasn't tested for distortions or unstable vibrations. Its cell is converged to about 0.3% by its stress, with any steps made between relaxations in fixed cells.", "The space group and the ground state are the bulk crystal's, as are the sizes of the errors in the later notes, though their warnings about the method hold for the layer too.", "The remaining notes are on the crystal's structure and ground state.", "The gap in r²SCAN+rVV10 is typically 20 to 30% too narrow, by our tests."], "caution": "Some of these results are doubtful; see the notes after them.", "structure": {"free_layer": {"layer_group_in_its_standard_setting": "p2_111", "cell": {"a": 6.764, "b": 7.294, "gamma": 90.0}, "columns": ["element", "x", "y", "height_Å"], "atoms": [["Li", 0.7404, 0.4866, -0.046], ["Li", 0.7491, 0.9995, -0.04], ["Li", 0.2509, 0.4995, 0.04], ["Li", 0.2596, 0.9866, 0.046], ["B", 0.9971, 0.4785, -1.703], ["B", 0.4948, 0.2456, -0.37], ["B", 0.5052, 0.7456, 0.37], ["B", 0.0029, 0.9785, 1.703], ["N", 0.9085, 0.9567, -1.793], ["N", 0.1105, 0.0226, -1.745], ["N", 0.8895, 0.5226, 1.745], ["N", 0.0915, 0.4567, 1.793], ["H", 0.0405, 0.3972, -2.717], ["H", 0.8446, 0.9941, -2.674], ["H", 0.1858, 0.9783, -2.565], ["H", 0.8327, 0.5457, -1.834], ["H", 0.1019, 0.1618, -1.829], ["H", 0.9175, 0.8171, -1.803], ["H", 0.1167, 0.6016, -1.498], ["H", 0.4909, 0.3807, -1.087], ["H", 0.4995, 0.11, -1.083], ["H", 0.9959, 0.3725, -0.744], ["H", 0.3617, 0.748, -0.372], ["H", 0.6497, 0.7418, -0.36], ["H", 0.3503, 0.2418, 0.36], ["H", 0.6383, 0.248, 0.372], ["H", 0.0041, 0.8725, 0.744], ["H", 0.5005, 0.61, 1.083], ["H", 0.5091, 0.8807, 1.087], ["H", 0.8833, 0.1016, 1.498], ["H", 0.0825, 0.3171, 1.803], ["H", 0.8981, 0.6618, 1.829], ["H", 0.1673, 0.0457, 1.834], ["H", 0.8142, 0.4783, 2.565], ["H", 0.1554, 0.4941, 2.674], ["H", 0.9595, 0.8972, 2.717]], "relaxed_in": "r²SCAN+rVV10"}, "bulk_crystal": {"cell": {"a": 6.72, "b": 7.398, "c": 11.429}, "sites": [["Li", "4a", 0.2505, 0.0928, 0.2324], ["Li", "4a", 0.2384, 0.5822, 0.2572], ["B", "4a", -0.005, 0.9394, 0.8905], ["B", "4a", 0.0038, 0.8449, 0.2798], ["N", "4a", 0.0854, 0.963, 0.584], ["N", "4a", 0.1154, 0.392, 0.9125], ["H", "4a", -0.0073, 0.0445, 0.8072], ["H", "4a", 0.0068, 0.9869, 0.3345], ["H", "4a", 0.0241, 0.0216, 0.9808], ["H", "4a", -0.0006, 0.7211, 0.3502], ["H", "4a", 0.0718, 0.0998, 0.592], ["H", "4a", 0.1009, 0.2561, 0.9244], ["H", "4a", 0.1657, 0.3624, 0.6013], ["H", "4a", 0.1405, 0.3388, 0.285], ["H", "4a", 0.1442, 0.9441, 0.5027], ["H", "4a", 0.1502, 0.8339, 0.2172], ["H", "4a", 0.1253, 0.8253, 0.878], ["H", "4a", 0.195, 0.4396, 0.9821]], "relaxed_in": "r²SCAN+rVV10", "starting_structure": "a measured one from the Crystallography Open Database"}}, "values": {"exfoliation_energy_meV_per_Å2": 18.2, "exfoliation_energy_meV_per_atom": 25, "layer_band_gap_eV": 6.16, "layer_gap_is_direct": true, "layer_valence_top_at": "Γ", "layer_conduction_bottom_at": "Γ", "layer_band_gap_hse06_eV": 6.72, "layer_ionisation_energy_eV": 6.72, "layer_electron_affinity_eV": 0.56, "layer_magnetic_order": "none", "layer_thickness_between_outermost_nuclei_Å": 5.43, "layer_strain_when_freed_percent": {"least": -1.4, "greatest": 0.7}, "layer_spacing_in_the_crystal_Å": 5.71, "shortest_contact_between_layers_Å": 2.16}, "ground_state": {"method": "r²SCAN+rVV10", "program": "dft", "energy_above_hull_meV_per_atom": 121, "magnetic_order": "none"}, "notes_on_the_results": {"notes": ["Where the edges lie is less sure than the gap, since other valleys may come close.", "In HSE06, by the DFT code, at the same positions and without spin–orbit coupling, the layer's gap is 6.72 eV, direct or nearly so. The crystal's gap in HSE06 is 7.74 eV.", "The lowest empty level lies so near the vacuum's that it may be a diffuse state, which spreads out from the layer's faces. Its depth, and so the gap and the affinity, can depend much on the functional.", "The remaining notes are on the crystal's structure and ground state.", "The crystal's relaxation moved far from the starting structure."]}, "run_times": {"this_property": ["r²SCAN+rVV10 single point, 9 runs: from 11 s (36 atoms, 12 k-points, cell with vacuum) to 25 s (72 atoms, 36 k-points) on 16 vCPUs (AMD EPYC), summing to 2.7 min.", "r²SCAN+rVV10 relaxation in a fixed cell, 6 runs: from 14 s (36 atoms, 12 k-points, cell with vacuum, 5 steps) to 45 s (72 atoms, 36 k-points, 8 steps) on 16 vCPUs (AMD EPYC), summing to 2.2 min.", "r²SCAN+rVV10 single point with band energies, 2 runs (36 atoms, 16 k-points, cell with vacuum): 17 s (bands at 5 k-points) and 25 s (bands at 39 k-points) on 16 vCPUs (AMD EPYC).", "HSE06 single point with band energies (36 atoms, 9 k-points, bands at 2 k-points, cell with vacuum): 32 s on 32 vCPUs (AMD EPYC).", "HSE06 single point with band energies (72 atoms, 12 k-points, bands at 3 k-points): 56 s on 16 vCPUs (AMD EPYC).", "Together these used 2.0 vCPU-hours."]}}